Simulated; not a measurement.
{"formula": "Ba2PtRhO6", "space_group": "C2/m", "property": "band gap", "method": {"name": "HSE06, without phonons or spin–orbit coupling", "program": "dft", "known_error": "In our one test on a magnet of a 4d or 5d metal HSE06's gap was about 2 eV wider than the measured one, and in 44 magnetic insulators of 3d metals it missed by 0.7 eV on average."}, "notes": ["HSE06 with spin–orbit coupling isn't set up here for magnets.", "Spin–orbit coupling, which is left out, may change this gap.", "An atomic sphere holds only a third to three quarters of a 4d or 5d ion's spin.", "Coordinates of k are in the reciprocal axes of the conventional cell.", "The remaining notes are on the crystal's structure and ground state.", "Without a U, r²SCAN can turn an insulating oxide or halide with moments into a metal.", "The magnetic orders were compared without spin–orbit coupling, which is strong on Rh, and can change which is lowest.", "r²SCAN can give a metal moments that are too large, or that the real one lacks, and can choose the wrong order."], "caution": "Some of these results are doubtful; see the notes after them.", "values": {"band_gap_eV": 0.33, "gap_type": "direct", "valence_top_at": "zone-boundary point k = (1, 0, −0.5)", "conduction_bottom_at": "zone-boundary point k = (1, 0, −0.5)", "least_direct_gap_eV": 0.33, "band_gap_with_spin_orbit_eV": null, "sizes_of_the_largest_moments_within_atomic_spheres_μB": {"Rh": 0.87, "O": 0.13}}, "structure": {"cell": {"a": 9.936, "b": 5.686, "c": 10.273, "beta": 106.1}, "sites": [["Ba", "4i", 0.1236, 0, 0.388], ["Ba", "4i", 0.2966, 0, 0.8618], ["Pt", "4i", 0.3953, 0, 0.224], ["Rh", "2a", 0, 0, 0], ["Rh", "2d", 0, 0.5, 0.5], ["O", "4i", 0.1791, 0, 0.1548], ["O", "4i", 0.4073, 0, 0.6524], ["O", "8j", 0.0878, 0.2487, 0.9127], ["O", "8j", 0.1241, 0.2711, 0.6321]], "relaxed_in": "r²SCAN", "starting_structure": "a calculated one from the Alexandria database"}, "ground_state": {"method": "r²SCAN", "program": "dft", "energy_above_hull_meV_per_atom": 49, "band_gap_eV": 0.0, "band_gap_with_spin_orbit_eV": 0.0, "magnetic_order": "ferromagnetic", "kind_of_order_is_decided_in_this_method": false}, "notes_on_the_results": {"notes": ["Both edges belong to the minority spin.", "The valence bands are as high at the zone-boundary point k = (1, 0, 0), to within 0.01 eV.", "HSE06 can hold up moments and open a false gap in a compound of a 4d or 5d metal that is really a metal, as many ruthenates and molybdates are.", "The remaining notes are on the crystal's structure and ground state.", "The crystal's relaxation began in space group R-3m with 20 atoms in the primitive cell, and didn't keep that symmetry.", "The magnetic order is undecided, since an order that lay near or below parallel spins in rougher runs has no final run on this structure.", "The ground state's Fermi level lies about 0.5 eV below a gap of about 0.4 eV, with 2 holes between them for every 20 atoms."]}, "run_times": {"this_property": ["HSE06 single point with band energies, 2 runs (20 atoms, 64 k-points, spin-polarised): 68 s (bands at 5 k-points) and 2.9 min (bands at 10 k-points) on 16 vCPUs.", "HSE06 single point with band energies (20 atoms, 64 k-points, bands at 10 k-points, spin-polarised): 2.7 min on 32 vCPUs (Intel Xeon).", "PBEsol+U single point, 6 runs (20 atoms, 15 k-points, spin-polarised): 11 to 20 s each on 4 vCPUs (Intel Xeon), summing to 89 s.", "PBEsol+U search for the lowest filling of the orbitals (20 atoms, 15 k-points, spin-polarised, light settings): 3.9 min on 4 vCPUs (Intel Xeon).", "Together these used 2.9 vCPU-hours."]}}